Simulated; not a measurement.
{"formula": "BaRh", "space_group": "R-3m", "property": "orbital make-up of the electronic states", "method": {"name": "r²SCAN+rVV10, with Löwdin's projections of the states", "program": "our DFT code", "known_error": "In our tests on 61 crystals, our DFT code and VASP agreed within 0.05 eV on a centre and 1 point on a share nine times in ten, but another choice of orbitals often changes a share by 10 to 60% of itself, and typically moves a centre by 0.1 eV, or by 0.3 for an early metal's d and 0.7 for a metal's p."}, "notes": ["Our DFT code projects the states on free atoms' orbitals, made orthogonal by Löwdin's method, and our own script averages over energy, so counts and shares are approximate.", "A shell's centre is the mean energy of the middle 80% of its filled states, over all its element's atoms, and its marks are the means around their 10% and 90% points. Its count includes its share of the bonds, so a formally empty shell has one too.", "Energies are from the Fermi level, and states are counted down to −12 eV, or −17 for Ba 5p. A shell may have gaps between its marks, so its centre is a mean and needn't be a level. Weight in a distant band can pull a mark far out, and the centre too.", "Densities of states are of both spins, and are converged to about 5%, except beside narrow peaks and in dips. Those at the Fermi level are averaged over about 0.1 eV, so beside a steep edge they take in its tail.", "The rest of the states lies in shells that aren't named, such as most elements' outer s, or in no orbital, as between the atoms. Most metals' empty p shells aren't projected on, so their neighbours' counts and shares take in part of that weight.", "The empty d shell of Ba is projected on for the shares, and not for the counts.", "The d shell of Ba is wide enough to take in part of the neighbours' states, so its weight at the Fermi level can be too high.", "These states are calculated without spin–orbit coupling, which would split Ba 5p.", "The remaining notes are on the crystal's structure and ground state.", "r²SCAN+rVV10 can give a metal moments that are too large, or that the real one lacks, and can choose the wrong order."], "caution": "The crystal's structure or ground state is in some doubt; see the notes after the results.", "values": {"filled_shells": {"Ba 5p": {"electrons_per_atom": 6.0, "centre_eV": -13.7, "lower_mark_eV": -13.9, "upper_mark_eV": -13.5}, "Rh 4d": {"electrons_per_atom": 8.5, "centre_eV": -2.2, "lower_mark_eV": -3.5, "upper_mark_eV": -0.6}}, "states_at_the_fermi_level_per_eV_per_atom": 1.09, "mean_states_per_eV_per_atom_in_ranges_from_the_fermi_level": {"−1.5 to 0 eV": 1.26, "−0.3 to 0 eV": 1.13, "0 to 0.3 eV": 0.93, "0 to 1.5 eV": 0.82}, "shares_at_the_fermi_level_percent": {"Rh 4d": 66, "Ba 5d": 23, "the rest": 12}, "states_at_the_fermi_level_per_eV_per_atom_of_its_element": {"Ba 5d": 0.5, "Rh 4d": 1.42}}, "structure": {"cell": {"a": 4.386, "c": 25.394}, "sites": [["Ba", "6c", 0, 0, 0.0817], ["Rh", "6c", 0, 0, 0.3332]], "relaxed_in": "r²SCAN+rVV10", "starting_structure": "a calculated one from the Alexandria database"}, "ground_state": {"method": "r²SCAN+rVV10", "program": "our DFT code", "energy_above_hull_meV_per_atom": 11, "magnetic_order": "ferromagnetic"}, "notes_on_the_results": {"notes": ["Within 1.5 eV of the Fermi level the density of states, per eV and atom and averaged over about 0.1 eV, is highest (1.55) at −0.95 eV. Within 1.5 eV of the Fermi level it is lowest (0.49) at +0.45 eV.", "The remaining notes are on the crystal's structure and ground state.", "The ground state leaves out spin–orbit coupling, which is strong on Rh, and can change or remove the moments, and with them the order and any gap."]}, "run_times": {"this_property": ["Our DFT code, r²SCAN+rVV10 single point with density of states, 2 runs (4 atoms, 10×10×10 k-mesh, 18×18×18 k-mesh for the density of states, spin-polarised): 50 to 53 s each on 16 vCPUs (AMD EPYC).", "Of these, the runs added for the analysis of the shells (methods run: r²SCAN+rVV10) used 14 vCPU-minutes.", "Of these, the runs added for the analysis of the Fermi level (methods run: r²SCAN+rVV10) used 13 vCPU-minutes.", "A calculation may also rest on runs that weren't added for it."]}}